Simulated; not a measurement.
{"formula": "FeRh2Pt9", "space_group": "P4/mmm", "property": "orbital make-up of the electronic states", "method": {"name": "r²SCAN, with Löwdin's projections of the states", "program": "our DFT code", "known_error": "In our tests on 61 crystals, our DFT code and VASP agreed within 0.05 eV on a centre and 1 point on a share nine times in ten, but another choice of orbitals often changes a share by 10 to 60% of itself, and typically moves a centre by 0.1 eV, or by 0.3 for an early metal's d and 0.7 for a metal's p."}, "notes": ["Our DFT code projects the states on free atoms' orbitals, made orthogonal by Löwdin's method, and our own script averages over energy, so counts and shares are approximate.", "A shell's centre is the mean energy of the middle 80% of its filled states, over all its element's atoms, and its marks are the means around their 10% and 90% points. Its count includes its share of the bonds, so a formally empty shell has one too.", "Energies are from the Fermi level, and states are counted down to −12 eV. A shell may have gaps between its marks, so its centre is a mean and needn't be a level. Weight in a distant band can pull a mark far out, and the centre too.", "Densities of states are of both spins, and are converged to about 5%, except beside narrow peaks and in dips. Those at the Fermi level are averaged over about 0.1 eV, so beside a steep edge they take in its tail.", "The rest of the states lies in shells that aren't named, such as most elements' outer s, or in no orbital, as between the atoms. Most metals' empty p shells aren't projected on, so their neighbours' counts and shares take in part of that weight.", "These states are calculated without spin–orbit coupling, which would split Pt 5d.", "The remaining notes are on the crystal's structure and ground state.", "r²SCAN puts the magnetic metals Cr, Fe and Co too low in energy beside many of their compounds, so one that has been made can seem unstable, most of all where that element is among its competing phases.", "r²SCAN can give a metal moments that are too large, or that the real one lacks, and can choose the wrong order."], "caution": "The crystal's structure or ground state is in some doubt; see the notes after the results.", "structure": {"cell": {"a": 3.899, "c": 11.712}, "sites": [["Fe", "1a", 0, 0, 0], ["Rh", "2g", 0, 0, 0.3376], ["Pt", "1c", 0.5, 0.5, 0], ["Pt", "2e", 0, 0.5, 0.5], ["Pt", "2h", 0.5, 0.5, 0.3291], ["Pt", "4i", 0, 0.5, 0.1623]], "relaxed_in": "r²SCAN", "starting_structure": "a calculated one from the Alexandria database"}, "values": {"filled_shells": {"Fe 3d": {"electrons_per_atom": 6.4, "centre_eV": -4.17, "lower_mark_eV": -6.2, "upper_mark_eV": -1.4}, "Rh 4d": {"electrons_per_atom": 8.2, "centre_eV": -2.58, "lower_mark_eV": -5.7, "upper_mark_eV": -0.4}, "Pt 5d": {"electrons_per_atom": 8.9, "centre_eV": -3.66, "lower_mark_eV": -6.2, "upper_mark_eV": -0.9}}, "states_at_the_fermi_level_per_eV_per_atom": 1.25, "mean_states_per_eV_per_atom_in_ranges_from_the_fermi_level": {"−1.5 to 0 eV": 1.16, "−0.3 to 0 eV": 1.22, "0 to 0.3 eV": 1.23, "0 to 1.5 eV": 0.77}, "shares_at_the_fermi_level_percent": {"Pt 5d": 67, "Rh 4d": 26, "Fe 3d": 3, "the rest": 4}, "states_at_the_fermi_level_per_eV_per_atom_of_its_element": {"Fe 3d": 0.38, "Rh 4d": 1.97, "Pt 5d": 1.12}}, "ground_state": {"method": "r²SCAN", "program": "our DFT code", "energy_above_hull_meV_per_atom": 20, "magnetic_order": "antiferromagnetic", "kind_of_order_is_decided_in_this_method": false}, "notes_on_the_results": {"notes": ["Within 1.5 eV of the Fermi level the density of states, per eV and atom and averaged over about 0.1 eV, is highest (1.25) at +0.15 eV. Within 1.5 eV of the Fermi level it is lowest (0.27) at +1.45 eV.", "The remaining notes are on the crystal's structure and ground state.", "The magnetic order is undecided, since the lowest states are too close to rank with confidence."]}, "run_times": {"this_property": ["Our DFT code, r²SCAN single point with density of states, 2 runs (24 atoms, 867-point k-mesh for the density of states, spin-polarised): 1.7 min (243 k-points) and 3.5 min (588 k-points) on 16 vCPUs (AMD EPYC)."]}}